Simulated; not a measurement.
{"reaction": "Si(OH)2 → Si(OH) + OH", "what": "Loss of OH from dihydroxosilicon as a radical, in the gas", "ligands": {"OH": "hydroxo"}, "about": "Each species is calculated as one uncharged molecule in vacuum, in its lowest form found, whatever its form in a real solid, liquid or vapour. Molecules are chosen to fill series, and some have never been made.", "series": ["Loss of OH from M(OH)2 as a radical, in the gas", "Loss of X from SiX2 as a radical, in the gas", "Loss of OH from Si(OH)ₙ as a radical, in the gas"], "method": {"program": "The DFT code, in Gaussian basis sets, with all electrons and scalar relativity (X2C).", "structures": "Shapes, conformers and spins were searched with the learned potential OrbMol-v2. The lowest few of each spin were then relaxed in PBE0-D3(BJ), which also gave the harmonic vibrations. That used x2c-TZVPPall on C and H, and the energies' basis on other atoms.", "energies": "Single points on those structures, each with a search for lower electronic states, in x2c-TZVPPall (quadruple zeta from K on) with added diffuse functions, and with no counterpoise correction. Open shells are unrestricted, and so is a singlet where that lowers it. Each species has the spin that is lowest in ωB97M-V, which is the main method. ωB97M(2) is a double hybrid.", "CCSD(T)": "On restricted Hartree–Fock orbitals, in x2c-TZVPPall, plus MP2's change on going to x2c-QZVPPall with added diffuse functions. Hf to Hg instead have cc-pwCVTZ-PP and cc-pwCVQZ-PP, with core potentials. The valence is correlated, with any shells just under it, and the rest is frozen. It isn't extrapolated to a complete basis.", "thermal_terms": "An ideal gas at 1 bar, of rigid rotors with PBE0-D3(BJ)'s unscaled harmonic vibrations. The entropy of modes under about 100 cm⁻¹ is damped by Grimme's formula. Only one conformer counts, so entropies and free energies of floppy molecules are rough. All the methods share these terms, and the spin–orbit shift.", "charges_and_bond_orders": "Intrinsic charges and spin populations come from the DFT code's own form of intrinsic atomic orbitals, and bond orders are Wiberg–Mayer indices in similar orbitals.", "spin_orbit_coupling": "Only degenerate radicals' first-order lowering is counted, from their PBE0 orbitals, or for a free atom from the DFT code's built-in PBE atom."}, "check_against_measurements": "This reaction counts as unchecked, as the check had too few cases like it. On 36 measured main-group bond enthalpies (nearly all to H, halogens or alkyls, and none of them to Ga or In), ωB97M-V is off by a mean of 10 kJ/mol (3.1%), and passes the marks that were set beforehand.", "check_of_the_search": "Of 139 random reactions that were searched again, with 2.5 times the effort and other random starts, 0 of 263 species and 2 of 32 saddles came out over 4 kJ/mol lower. The largest fall in a barrier was 41 kJ/mol (13%). The reaction enthalpies moved by a mean of 0.1 kJ/mol (0.04%). That leaves out 1 whose repeat hadn't ended.", "products_less_reactants": {"enthalpy_at_298_K_kJ_per_mol": {"ωB97M-V": 530.0, "PBE0-D3(BJ)": 507.0, "r²SCAN-D4": 510.4, "ωB97M(2)": 529.7, "CCSD(T)": 523.0}, "agreement": "The 5 values agree on its sign. They span 23 kJ/mol, or 4% of ωB97M-V's.", "its_parts_kJ_per_mol": {"ωB97M-V electronic energy": 542.9, "spin–orbit shift": -0.8, "PBE0-D3(BJ) zero-point energy": -18.6, "heating to 298 K": 6.6}, "PBE0-D3(BJ)_entropy_at_298_K_J_per_mol_K": 152, "ωB97M-V_Gibbs_energy_at_1_bar_kJ_per_mol": {"298 K": 485, "500 K": 454, "700 K": 423}, "D3(BJ)_dispersion's_part_of_PBE0's_value_kJ_per_mol": 2.8}, "the_broken_bond_in_PBE0-D3(BJ)": {"ligand": "OH", "distances_Å": {"Si–O": 1.663}, "bond_order": 0.91, "relaxed_force_constant_N_per_m": 418, "ligand's_intrinsic_charge_e": -0.45, "ligand's_Bader_charge_e": -0.83, "electronic_energy_to_part_the_unrelaxed_fragments_kJ_per_mol": 519, "their_relaxation_afterwards_kJ_per_mol": {"the rest": 0, "the ligand": 0}}, "ceilings_on_the_rate": {"method": "A rough ceiling, as no path was searched: the equilibrium constant, times the rate at which the two products would rejoin if every collision of hard spheres 5 Å across did so, and at most kT/h. A barrier to rejoining, a change of spin or the need to line up makes the real rate lower, perhaps by powers of ten. It's the forward rate alone, in the high-pressure limit, so a small molecule at a reactor's pressure can be far slower, and a surface far faster. The rates aren't checked against measurements, and an error of 10 kJ/mol changes one 8-fold at 300 °C. The methods share their entropies, whose error can be tenfold too, and isn't in the spread.", "200 °C": {"log10_of_the_rate_per_s": {"ωB97M-V": -40.5, "PBE0-D3(BJ)": -38.0, "r²SCAN-D4": -38.4, "ωB97M(2)": -40.5, "CCSD(T)": -39.7}, "spread_across_methods_in_powers_of_ten": 2.5, "in_ωB97M-V": {"set_by": "the products' parting", "ΔH_kJ_per_mol": 530, "log10_of_the_prefactor_of_exp(−ΔH/RT)_per_s": 18.0}}, "300 °C": {"log10_of_the_rate_per_s": {"ωB97M-V": -30.3, "PBE0-D3(BJ)": -28.3, "r²SCAN-D4": -28.6, "ωB97M(2)": -30.3, "CCSD(T)": -29.7}, "spread_across_methods_in_powers_of_ten": 2.1, "in_ωB97M-V": {"set_by": "the products' parting", "ΔH_kJ_per_mol": 530, "log10_of_the_prefactor_of_exp(−ΔH/RT)_per_s": 18.0}}, "400 °C": {"log10_of_the_rate_per_s": {"ωB97M-V": -23.2, "PBE0-D3(BJ)": -21.4, "r²SCAN-D4": -21.7, "ωB97M(2)": -23.2, "CCSD(T)": -22.7}, "spread_across_methods_in_powers_of_ten": 1.8, "in_ωB97M-V": {"set_by": "the products' parting", "ΔH_kJ_per_mol": 529, "log10_of_the_prefactor_of_exp(−ΔH/RT)_per_s": 17.9}}}, "species": [{"species": "Si(OH)2", "name": "dihydroxosilicon", "formula": "H2O2Si", "spin": "singlet", "spins_tried": ["singlet", "triplet"], "starts_relaxed": {"by the learned potential": 38, "by DFT, until clearly higher": 7}, "in_PBE0-D3(BJ)": {"bonds_to_the_centre": [{"ligand": "OH", "count": 1, "distances_Å": {"Si–O": 1.663}, "bond_order": 0.91, "relaxed_force_constant_N_per_m": 418, "ligand's_intrinsic_charge_e": -0.45}, {"ligand": "OH", "count": 1, "distances_Å": {"Si–O": 1.642}, "bond_order": 0.96, "relaxed_force_constant_N_per_m": 460, "ligand's_intrinsic_charge_e": -0.45}], "angles_degrees": {"O–Si–O": [100]}, "centre's_charge_e": {"intrinsic": 0.9, "Bader": 1.66}, "dipole_moment_D": 1.78, "highest_filled_level_eV": -7.18, "orbital_gap_eV": 5.95, "zero_point_energy_kJ_per_mol": 74.1, "entropy_at_298_K_J_per_mol_K": 270, "strongest_harmonic_infrared_bands_[cm⁻¹,km/mol]": [[450, 178], [804, 133], [847, 213], [908, 105], [3914, 106]], "atoms_Å": "Si 0.000 0.000 0.000; O 1.494 0.307 -0.663; H 1.735 1.230 -0.756; O 0.020 -1.641 -0.035; H 0.802 -2.075 -0.391"}}, {"species": "Si(OH)", "name": "hydroxosilicon", "formula": "HOSi", "spin": "doublet", "⟨S²⟩_in_ωB97M-V": 0.752, "spins_tried": ["doublet", "quartet"], "starts_relaxed": {"by the learned potential": 18, "by DFT, until clearly higher": 6}, "in_PBE0-D3(BJ)": {"bonds_to_the_centre": [{"ligand": "OH", "count": 1, "distances_Å": {"Si–O": 1.65}, "bond_order": 1.06, "relaxed_force_constant_N_per_m": 447, "ligand's_intrinsic_charge_e": -0.4}], "centre's_charge_e": {"intrinsic": 0.4, "Bader": 0.83}, "centre's_intrinsic_spin_population": 0.96, "dipole_moment_D": 1.44, "highest_filled_level_eV": -4.7, "orbital_gap_eV": 2.49, "zero_point_energy_kJ_per_mol": 33.0, "entropy_at_298_K_J_per_mol_K": 239, "strongest_harmonic_infrared_bands_[cm⁻¹,km/mol]": [[764, 173], [876, 78], [3870, 122]], "atoms_Å": "Si 0.000 0.000 0.000; O 0.521 -0.098 1.563; H 0.685 -0.962 1.947"}}, {"species": "OH", "name": "hydroxyl radical", "formula": "HO", "smiles": "[OH]", "spin": "doublet", "⟨S²⟩_in_ωB97M-V": 0.753}], "run_times": ["search over shapes, conformers and spins, with the learned potential OrbMol-v2, 3 runs (2 to 5 atoms): 11 to 20 s each on 4 vCPUs (AMD EPYC, Intel Xeon).", "PBE0-D3(BJ) relaxations and vibrations, in the DFT code, 3 runs (2 to 5 atoms): 5 to 73 s each on 4 vCPUs (AMD EPYC).", "single points in four functionals, with PBE0's charges and bond orders, in the DFT code, 3 runs (2 to 5 atoms): 8 to 34 s each on 4 vCPUs (AMD EPYC).", "CCSD(T) in a triple-zeta basis, and MP2 in a quadruple-zeta one, in the DFT code, 3 runs (2 to 5 atoms): 3 to 19 s each on 4 vCPUs (AMD EPYC).", "PBE0-D3(BJ) single points of the two unrelaxed fragments, in the DFT code (3 atoms): 9 s on 4 vCPUs (AMD EPYC)."]}